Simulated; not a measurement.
{"formula": "FeCl3", "space_group": "R-3", "property": "surface energy and band edges", "of": {"face": "(1 0 -1 7)", "termination": "Cl, with Cl at 0.65 Å and Fe at 1.19 Å beneath it as cut"}, "method": {"name": "r²SCAN+U+rVV10 (U = 2.5 eV on Fe) on a slab, with HSE06 for the band edges that are marked so", "program": "dft", "known_error": "Magnets with a gap are untested, and on ten faces of other crystals ionisation energies were on average 0.8 eV too low in r²SCAN and 0.4 eV off in HSE06, and up to 1.7 and 1.1 too low. No slab in those tests had a U."}, "notes": ["The slab was started in the crystal's magnetic order, and no other was tried at the face.", "The band edges are the crystal's own, and leave out the face's states in the gap.", "Layers, chains or molecules can stay where the learned potential left them, with forces under the limit, so the outer atoms' moves are unsure.", "The moments are sizes, for each element's outermost atoms, however deep those lie. Each is within a sphere whose radius is about 0.4 of its atom's shortest bond, so a change in that bond at the face changes the value by that alone.", "The cut isn't flat, but goes round some atoms.", "The cut breaks 2.4 Fe–Cl (2.39 Å) bonds per nm², for the two new faces together.", "With a U, the d or f electrons at a face may have several states, and no other was sought.", "The slab is bare and stoichiometric. A learned potential (PET-OMat) chose its cut and starting positions, from which r²SCAN+U+rVV10 relaxed it, with its middle held. A reconstruction may have been missed.", "The remaining notes are on the crystal's structure and ground state.", "In our tests on five chlorides and bromides, the gap in r²SCAN with a U was up to 1.5 eV too narrow.", "r²SCAN+U+rVV10 can choose the wrong magnetic order, or give one to a crystal that really has none."], "values": {"surface_energy_J_per_m2": 0.2, "ionisation_energy_eV": 8.06, "electron_affinity_eV": 5.9, "ionisation_energy_hse06_eV": 8.64, "electron_affinity_hse06_eV": 5.78, "gap_at_face_eV": 2.01, "filled_surface_states_above_valence_top_eV": 0.16, "tensile_surface_stress_averaged_over_directions_N_per_m": -0.1, "outer_atoms_move_out_from_slab_middle_A": {"Cl": -0.07}, "moment_within_spheres_of_topmost_atoms_μB": {"Fe": 3.9}, "their_moment_within_spheres_in_the_crystal_μB": {"Fe": 4.06}}, "structure": {"cell": {"a": 6.071, "c": 17.353}, "sites": [["Fe", "6c", 0, 0, 0.1665], ["Cl", "18f", 0.0006, 0.3556, 0.4212]], "relaxed_in": "r²SCAN+U+rVV10 (U = 2.5 eV on Fe)", "starting_structure": "a measured one from the Crystallography Open Database", "slab": {"atoms": 128, "thickness_A": 17.9, "surface_cell": {"a": 6.07, "b": 27.12, "gamma": 90.0}}}, "ground_state": {"method": "r²SCAN+U+rVV10", "program": "dft", "energy_above_hull_meV_per_atom": 0, "magnetic_order": "antiferromagnetic"}, "notes_on_the_results": {"notes": ["Another cut of this face gives 0.22 J/m²."]}, "run_times": {"this_property": ["The learned potential PET-OMat, first guess at the structure, which DFT may not use (16 atoms): 11 s on 4 vCPUs (AMD EPYC).", "The learned potential PET-OMat, screening and relaxations of candidate slabs, 4 runs: from 28 s (at most 96 atoms, 1 face) to 7.2 min (at most 96 atoms, 12 faces) on 16 vCPUs (AMD EPYC), summing to 12 min.", "r²SCAN+U+rVV10 relaxation in a fixed cell, 10 runs (spin-polarised, cell with vacuum): from 16 s (16 atoms, 9 k-points, 4 steps) to 2.8 min (128 atoms, 3 k-points, 4 steps) on 16 vCPUs (AMD EPYC), summing to 14 min.", "r²SCAN+U+rVV10 single point, 16 runs (spin-polarised): from 9 s (16 atoms, 44 k-points) to 2.7 min (128 atoms, 4 k-points, cell with vacuum) on 16 vCPUs (AMD EPYC), summing to 16 min.", "r²SCAN+U+rVV10 single point, 2 runs (16 atoms, spin-polarised, cell with vacuum): 16 s (4 k-points) and 29 s (16 k-points) on 4 vCPUs (AMD EPYC).", "r²SCAN+U+rVV10 single point with band energies, 5 runs (spin-polarised, cell with vacuum): from 28 s (32 atoms, 16 k-points, bands at 8 k-points) to 7.4 min (128 atoms, 4 k-points, bands at 11 k-points) on 16 vCPUs (AMD EPYC), summing to 20 min.", "r²SCAN+U+rVV10 single point with band energies (16 atoms, 25 k-points, bands at 1 k-point, spin-polarised): 14 s on 4 vCPUs (AMD EPYC).", "HSE06 single point with band energies (16 atoms, 25 k-points, bands at 3 k-points, spin-polarised): 43 s on 16 vCPUs (AMD EPYC).", "HSE06 single point, 5 runs (spin-polarised, cell with vacuum): from 26 s (16 atoms, 4 k-points) to 6.1 min (80 atoms, 2 k-points) on 16 vCPUs (AMD EPYC), summing to 18 min.", "Together these used 22 vCPU-hours.", "These runs were for 5 cuts of its faces together."]}}